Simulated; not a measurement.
{"pair": "Nb–Tc", "atomic_numbers": [41, 43], "series": ["Short-range repulsion between Nb and another atom", "Short-range repulsion between Tc and another atom"], "about": "The energy of two neutral atoms as they're pushed together, over that of the separate atoms in the same method. It sets how an ion scatters and slows in plasma etching, sputtering and implantation. Each value is that of the lowest electronic state found with the nuclei at rest. A real collision can be too fast to stay in that state, and can eject electrons, and in a solid the neighbours change the last few eV.", "method": "All-electron calculations in PySCF, spin-unrestricted, with scalar relativity (spin-free X2C), Gaussian nuclei, density fitting and no spin–orbit coupling. The basis is Dyall's uncontracted all-electron triple-zeta one, to which we added even-tempered diffuse functions, and d and f functions in its gaps. It has no counterpoise correction. Of the functionals, r²SCAN is the main one, and only ωB97M-V has a term for dispersion.", "search": "At each distance r²SCAN searched the spins and the numbers of filled σ, π, δ and φ orbitals, in the like double-zeta basis, with real orbitals and the symmetry C2v. It moved one electron at a time, tried the neighbouring distances' configurations and orbitals, and tried opposite spins on the two atoms. The other methods ranked up to twelve of its configurations within 2 eV of its lowest, in that basis. Its own lowest few and each of theirs were then run in the triple-zeta basis, where each method gives its lowest. They all start from r²SCAN's orbitals, so they can miss a state that it puts higher or lacks, as where Hartree–Fock would part the two spins further, or slide into another of the same symmetry. No solution's stability was tested, so one may be a saddle point, and too high. For each free atom, up to eight within 2 eV were run in every method. A d-block atom was also run from every high-spin filling of its s and d orbitals, and of their hybrids. Under about 100 eV, Hartree–Fock then made a like search of its own for the pair, and gives the lower of its two results. MP2 and CCSD(T) weren't run on that search's states. Since r²SCAN doesn't keep Tc's d⁵s², every method, with MP2 and CCSD(T), was also run under about 15 eV from the free atoms' Hartree–Fock orbitals, with Tc in that state and any spins opposed, and gives its lowest result.", "correlated_methods": "CCSD(T) is unrestricted MP2 in the triple-zeta basis, plus the difference between CCSD(T) and MP2 in the double-zeta one, without its highest empty orbitals. For the pair it's the lowest over the configurations that are lowest in r²SCAN, ωB97M-V or MP2. A run with an amplitude over 0.6 has broken down, and isn't counted, for the pair or for an atom. CCSD(T) also needs the same Hartree–Fock determinant in both bases. So under 100 eV it isn't given where a jump in the difference between their MP2 correlation energies suggests otherwise, as at about 0.2% of points. MP2 and CCSD(T) correlate the outer 28 of the 84 electrons, and are given only at distances where a gap still lies between those and the rest. In MP2 tests of four heavy pairs that freeze shallow shells, that raised the repulsion by up to 4% at 20 to 110 eV, and by up to 16% at a few eV.", "formulas": "ZBL, Kr–C and Molière aren't calculations of this pair. They're the general screened Coulomb formulas that simulators of sputtering and implantation use, with the last two on Firsov's screening length, as in SDTrimSP's manual (Mutzke et al., report IPP 2019-02).", "numerical_checks": "A sample of 89 pairs was searched again, about twice as widely. Atoms with open d shells are the hardest to search, and there is one such atom in 39 of those pairs, and two in 14. Of the sample's 1845 distances, the second search was over 0.05 eV lower at 5 (at worst by 0.08 eV, for Mg–La at 2.2 Å, or 4% of its energy of 2.11 eV), and the first at 4 (at worst by 0.12 eV, for Br–Zr at 2 Å, or 7.1% of its energy of -1.67 eV). At 24 test geometries of 12 pairs, a much finer grid, exact integrals on the same density, and dropping fewer nearly dependent functions each moved r²SCAN's repulsion by at most 0.004 eV, and at most 0.7%.", "lab_check": "This sort of pair hasn't been checked against measurements, which we have only for pairs of noble gases. Pairs of noble gases missed our check against 26 curves of 14 pairs, which were fitted to the scattering of fast beams between 1954 and 1974, and mostly come from one review (Leonas, Sov. Phys. Usp. 15, 266 (1973)). At the middles of those curves, from 0.4 to 78 eV, r²SCAN's closest approach is off by a mean 5.4% (the mark was 5%, the signed mean is +3.7% and the worst 13%), CCSD(T)'s by 5.4% and the ZBL formula's by 9.7%. In its changes between pairs, of a mean 0.61 Å, r²SCAN is off by 21% (the mark was a third), with the right sign in 219 of the 222 over 0.1 Å.", "doubts": ["Some of these results are doubtful; see the notes after them."], "free_atoms_in_r²SCAN": {"Nb": {"spin": 5, "highest_filled_level_eV": -3.62}, "Tc": {"spin": 5, "highest_filled_level_eV": -3.62}}, "energies_eV": [{"distance_Å": 0.3, "r²SCAN": 10523.3, "LDA": 10495.8, "PBE0": 10516.3, "ωB97M-V": 10522.1, "Hartree–Fock": 10537.5, "ZBL": 10798.8, "Kr–C": 10310.0, "Molière": 10932.6}, {"distance_Å": 0.35, "r²SCAN": 7154.5, "LDA": 7131.2, "PBE0": 7149.0, "ωB97M-V": 7153.6, "Hartree–Fock": 7169.2, "ZBL": 7235.3, "Kr–C": 6902.3, "Molière": 7655.2}, {"distance_Å": 0.4, "r²SCAN": 5077.3, "LDA": 5059.2, "PBE0": 5074.4, "ωB97M-V": 5077.6, "Hartree–Fock": 5093.7, "ZBL": 5017.4, "Kr–C": 4771.1, "Molière": 5528.0}, {"distance_Å": 0.45, "r²SCAN": 3559.2, "LDA": 3544.4, "PBE0": 3556.1, "ωB97M-V": 3558.3, "Hartree–Fock": 3568.7, "MP2": 3561.4, "CCSD(T)": 3563.2, "ZBL": 3576.4, "Kr–C": 3384.2, "Molière": 4080.6}, {"distance_Å": 0.5, "r²SCAN": 2561.5, "LDA": 2548.9, "PBE0": 2558.9, "ωB97M-V": 2560.3, "Hartree–Fock": 2569.8, "MP2": 2561.6, "CCSD(T)": 2563.4, "ZBL": 2607.1, "Kr–C": 2452.4, "Molière": 3061.2}, {"distance_Å": 0.6, "r²SCAN": 1439.7, "LDA": 1430.5, "PBE0": 1438.2, "ωB97M-V": 1439.3, "Hartree–Fock": 1447.4, "MP2": 1440.4, "CCSD(T)": 1442.0, "ZBL": 1459.7, "Kr–C": 1355.9, "Molière": 1782.6}, {"distance_Å": 0.7, "r²SCAN": 858.9, "LDA": 851.4, "PBE0": 857.6, "ωB97M-V": 858.5, "Hartree–Fock": 866.1, "MP2": 859.5, "CCSD(T)": 861.1, "ZBL": 861.4, "Kr–C": 790.3, "Molière": 1071.3}, {"distance_Å": 0.8, "r²SCAN": 513.7, "LDA": 507.1, "PBE0": 512.5, "ωB97M-V": 513.1, "Hartree–Fock": 520.6, "MP2": 513.7, "CCSD(T)": 515.2, "ZBL": 528.5, "Kr–C": 478.8, "Molière": 657.9}, {"distance_Å": 0.9, "r²SCAN": 301.6, "LDA": 296.1, "PBE0": 300.5, "ωB97M-V": 300.9, "Hartree–Fock": 308.1, "MP2": 300.5, "CCSD(T)": 302.3, "ZBL": 334.3, "Kr–C": 298.6, "Molière": 410.7}, {"distance_Å": 1.0, "r²SCAN": 176.3, "LDA": 171.8, "PBE0": 175.5, "ωB97M-V": 175.8, "Hartree–Fock": 182.5, "MP2": 174.8, "CCSD(T)": 176.8, "ZBL": 216.9, "Kr–C": 190.2, "Molière": 259.6}, {"distance_Å": 1.1, "r²SCAN": 102.8, "LDA": 98.77, "PBE0": 102.2, "ωB97M-V": 102.4, "Hartree–Fock": 108.9, "MP2": 101.2, "CCSD(T)": 103.0, "ZBL": 143.9, "Kr–C": 123.1, "Molière": 165.7}, {"distance_Å": 1.2, "r²SCAN": 58.79, "LDA": 55.01, "PBE0": 58.3, "ωB97M-V": 58.54, "Hartree–Fock": 65.09, "MP2": 56.66, "CCSD(T)": 58.81, "ZBL": 97.31, "Kr–C": 80.7, "Molière": 106.7}, {"distance_Å": 1.3, "r²SCAN": 32.02, "LDA": 28.34, "PBE0": 31.65, "ωB97M-V": 31.91, "Hartree–Fock": 38.68, "MP2": 29.28, "CCSD(T)": 31.84, "ZBL": 66.99, "Kr–C": 53.41, "Molière": 69.18}, {"distance_Å": 1.4, "r²SCAN": 15.7, "LDA": 12.05, "PBE0": 15.47, "ωB97M-V": 15.74, "Hartree–Fock": 22.82, "MP2": 12.3, "CCSD(T)": 15.34, "ZBL": 46.87, "Kr–C": 35.62, "Molière": 45.12}, {"distance_Å": 1.5, "r²SCAN": 5.927, "LDA": 2.284, "PBE0": 5.834, "ωB97M-V": 6.133, "Hartree–Fock": 13.58, "MP2": 2.119, "CCSD(T)": 5.384, "ZBL": 33.29, "Kr–C": 23.91, "Molière": 29.58}, {"distance_Å": 1.6, "r²SCAN": 0.298, "LDA": -3.345, "PBE0": 0.35, "ωB97M-V": 0.703, "Hartree–Fock": 8.274, "MP2": -4.279, "CCSD(T)": -0.209, "ZBL": 23.96, "Kr–C": 16.13, "Molière": 19.48}, {"distance_Å": 1.8, "r²SCAN": -4.132, "LDA": -7.759, "PBE0": -3.815, "ωB97M-V": -3.308, "Hartree–Fock": 3.258, "MP2": -10.33, "CCSD(T)": -4.854, "ZBL": 12.86, "Kr–C": 7.439, "Molière": 8.54}, {"distance_Å": 2.0, "r²SCAN": -4.687, "LDA": -7.984, "PBE0": -4.333, "ωB97M-V": -3.672, "Hartree–Fock": 1.295, "MP2": -3.798, "CCSD(T)": -4.913, "ZBL": 7.181, "Kr–C": 3.476, "Molière": 3.792}], "closest_approach": {"about": "The turning point of a head-on collision with that energy in the centre-of-mass frame, by interpolating each method's energies.", "values": [{"energy_eV": 1, "distance_Å": {"r²SCAN": 1.583, "LDA": 1.518, "PBE0": 1.583, "ωB97M-V": 1.592, "MP2": 1.514, "CCSD(T)": 1.572, "ZBL": 2.753, "Kr–C": 2.333, "Molière": 2.334}, "formulas'_errors_in_%_of_r²SCAN's_distance": {"ZBL": 73.9, "Kr–C": 47.4, "Molière": 47.5}, "of_the_methods_but_Hartree–Fock": {"spread_in_%_of_r²SCAN's_distance": 4.9, "against_ZBL": "all stop the atoms closer together"}}, {"energy_eV": 3, "distance_Å": {"r²SCAN": 1.544, "LDA": 1.49, "PBE0": 1.543, "ωB97M-V": 1.549, "Hartree–Fock": 1.818, "MP2": 1.489, "CCSD(T)": 1.535, "ZBL": 2.32, "Kr–C": 2.039, "Molière": 2.058}, "formulas'_errors_in_%_of_r²SCAN's_distance": {"ZBL": 50.3, "Kr–C": 32.1, "Molière": 33.3}, "of_the_methods_but_Hartree–Fock": {"spread_in_%_of_r²SCAN's_distance": 3.9, "against_ZBL": "all stop the atoms closer together"}}, {"energy_eV": 10, "distance_Å": {"r²SCAN": 1.452, "LDA": 1.417, "PBE0": 1.45, "ωB97M-V": 1.453, "Hartree–Fock": 1.561, "MP2": 1.419, "CCSD(T)": 1.447, "ZBL": 1.885, "Kr–C": 1.723, "Molière": 1.761}, "formulas'_errors_in_%_of_r²SCAN's_distance": {"ZBL": 29.8, "Kr–C": 18.7, "Molière": 21.3}, "of_the_methods_but_Hartree–Fock": {"spread_in_%_of_r²SCAN's_distance": 2.5, "against_ZBL": "all stop the atoms closer together"}}, {"energy_eV": 30, "distance_Å": {"r²SCAN": 1.31, "LDA": 1.292, "PBE0": 1.308, "ωB97M-V": 1.31, "Hartree–Fock": 1.348, "MP2": 1.297, "CCSD(T)": 1.309, "ZBL": 1.531, "Kr–C": 1.443, "Molière": 1.497}, "formulas'_errors_in_%_of_r²SCAN's_distance": {"ZBL": 16.9, "Kr–C": 10.1, "Molière": 14.2}, "of_the_methods_but_Hartree–Fock": {"spread_in_%_of_r²SCAN's_distance": 1.4, "against_ZBL": "all stop the atoms closer together"}}, {"energy_eV": 100, "distance_Å": {"r²SCAN": 1.105, "LDA": 1.098, "PBE0": 1.104, "ωB97M-V": 1.104, "Hartree–Fock": 1.117, "MP2": 1.102, "CCSD(T)": 1.105, "ZBL": 1.193, "Kr–C": 1.149, "Molière": 1.215}, "formulas'_errors_in_%_of_r²SCAN's_distance": {"ZBL": 7.9, "Kr–C": 4.0, "Molière": 9.9}, "of_the_methods_but_Hartree–Fock": {"spread_in_%_of_r²SCAN's_distance": 0.7, "against_ZBL": "all stop the atoms closer together"}}, {"energy_eV": 300, "distance_Å": {"r²SCAN": 0.901, "LDA": 0.898, "PBE0": 0.9, "ωB97M-V": 0.901, "Hartree–Fock": 0.905, "MP2": 0.9, "CCSD(T)": 0.901, "ZBL": 0.925, "Kr–C": 0.899, "Molière": 0.968}, "formulas'_errors_in_%_of_r²SCAN's_distance": {"ZBL": 2.6, "Kr–C": -0.2, "Molière": 7.5}, "of_the_methods_but_Hartree–Fock": {"spread_in_%_of_r²SCAN's_distance": 0.4, "against_ZBL": "all stop the atoms closer together"}}, {"energy_eV": 1000, "distance_Å": {"r²SCAN": 0.67, "LDA": 0.669, "PBE0": 0.67, "ωB97M-V": 0.67, "Hartree–Fock": 0.672, "MP2": 0.67, "CCSD(T)": 0.671, "ZBL": 0.671, "Kr–C": 0.655, "Molière": 0.714}, "formulas'_errors_in_%_of_r²SCAN's_distance": {"ZBL": 0.1, "Kr–C": -2.2, "Molière": 6.5}, "of_the_methods_but_Hartree–Fock": {"spread_in_%_of_r²SCAN's_distance": 0.3, "against_ZBL": "all stop the atoms closer together"}}, {"energy_eV": 3000, "distance_Å": {"r²SCAN": 0.4755, "LDA": 0.4748, "PBE0": 0.4753, "ωB97M-V": 0.4754, "Hartree–Fock": 0.4759, "MP2": 0.4754, "CCSD(T)": 0.4755, "ZBL": 0.4774, "Kr–C": 0.4684, "Molière": 0.504}, "formulas'_errors_in_%_of_r²SCAN's_distance": {"ZBL": 0.4, "Kr–C": -1.5, "Molière": 5.9}, "of_the_methods_but_Hartree–Fock": {"spread_in_%_of_r²SCAN's_distance": 0.2, "against_ZBL": "all stop the atoms closer together"}}]}, "momentum_transfer_cross_section": {"about": "The classical scattering integral of 1 − cos θ over the impact area, at that energy in the centre-of-mass frame, by our own quadrature. A calculated curve counts only where it's positive, so the pair's attraction is left out. The nuclear stopping is the energy that the moving atom loses to one at rest, integrated over the impact area, and so is that area times half its loss in a head-on collision. It's for the elements' mean masses, and leaves out electronic stopping.", "values": [{"energy_eV": 100, "area_Å²": {"r²SCAN": 4.32, "LDA": 4.26, "PBE0": 4.31, "ωB97M-V": 4.31, "MP2": 4.3, "CCSD(T)": 4.33, "ZBL": 5.19, "Kr–C": 4.77, "Molière": 5.26}, "formulas'_errors_in_%_of_r²SCAN's_area": {"ZBL": 20.1, "Kr–C": 10.3, "Molière": 21.6}, "nuclear_stopping": {"Nb on Tc": {"energy_in_the_laboratory_eV": 195, "eV_Å²": {"r²SCAN": 421.0, "ZBL": 505.0}}, "Tc on Nb": {"energy_in_the_laboratory_eV": 205, "eV_Å²": {"r²SCAN": 444.0, "ZBL": 533.0}}}}, {"energy_eV": 300, "area_Å²": {"r²SCAN": 2.96, "LDA": 2.93, "PBE0": 2.95, "ωB97M-V": 2.95, "MP2": 2.96, "CCSD(T)": 2.96, "ZBL": 3.19, "Kr–C": 3.01, "Molière": 3.44}, "formulas'_errors_in_%_of_r²SCAN's_area": {"ZBL": 7.9, "Kr–C": 1.7, "Molière": 16.3}, "nuclear_stopping": {"Nb on Tc": {"energy_in_the_laboratory_eV": 585, "eV_Å²": {"r²SCAN": 864.0, "ZBL": 931.0}}, "Tc on Nb": {"energy_in_the_laboratory_eV": 616, "eV_Å²": {"r²SCAN": 910.0, "ZBL": 982.0}}}}, {"energy_eV": 1000, "area_Å²": {"r²SCAN": 1.74, "LDA": 1.73, "PBE0": 1.74, "ωB97M-V": 1.74, "MP2": 1.74, "CCSD(T)": 1.74, "ZBL": 1.74, "Kr–C": 1.66, "Molière": 1.96}, "formulas'_errors_in_%_of_r²SCAN's_area": {"ZBL": 0.1, "Kr–C": -4.5, "Molière": 12.8}, "nuclear_stopping": {"Nb on Tc": {"energy_in_the_laboratory_eV": 1949, "eV_Å²": {"r²SCAN": 1690.0, "ZBL": 1690.0}}, "Tc on Nb": {"energy_in_the_laboratory_eV": 2054, "eV_Å²": {"r²SCAN": 1780.0, "ZBL": 1790.0}}}}, {"energy_eV": 3000, "area_Å²": {"r²SCAN": 0.917, "LDA": 0.914, "PBE0": 0.916, "ωB97M-V": 0.916, "MP2": 0.917, "CCSD(T)": 0.917, "ZBL": 0.918, "Kr–C": 0.881, "Molière": 1.04}, "formulas'_errors_in_%_of_r²SCAN's_area": {"ZBL": 0.2, "Kr–C": -3.8, "Molière": 13.3}, "nuclear_stopping": {"Nb on Tc": {"energy_in_the_laboratory_eV": 5847, "eV_Å²": {"r²SCAN": 2680.0, "ZBL": 2680.0}}, "Tc on Nb": {"energy_in_the_laboratory_eV": 6161, "eV_Å²": {"r²SCAN": 2820.0, "ZBL": 2830.0}}}}]}, "electronic_states": {"about": "In r²SCAN. The screening is the energy as a share of the bare nuclei's repulsion. The spin is the excess of electrons with one spin over those with the other, or 2S. Where S² is well over S(S + 1), the determinant mixes several spin states, and its spin needn't be the true ground state's. Other methods' spins are given where their lowest configuration's differs. A dipole is positive if the second atom's end is. The next configuration's energy is over the lowest's, and is given only where one that was run lies within 1 eV. It has to differ in its numbers of σ, π, δ or φ electrons, or of doubly filled orbitals.", "values": [{"distance_Å": 0.3, "screening": 0.124, "electrons": "31 σ, 37 π, 12 δ, 4 φ", "spin": 2, "S²": 2.01, "highest_filled_level_eV": -3.15, "dipole_D": 0.43, "spin_in_other_methods": {"LDA": 0, "ωB97M-V": 0}, "next_configuration_eV": 0.24, "starts_tried": 15}, {"distance_Å": 0.35, "screening": 0.0986, "electrons": "32 σ, 36 π, 12 δ, 4 φ", "spin": 0, "S²": 0.0, "highest_filled_level_eV": -3.15, "dipole_D": 1.89, "spin_in_other_methods": {"Hartree–Fock": 2}, "next_configuration_eV": 0.79, "starts_tried": 13}, {"distance_Å": 0.4, "screening": 0.08, "electrons": "34 σ, 36 π, 12 δ, 2 φ", "spin": 0, "S²": 1.73, "highest_filled_level_eV": -2.92, "dipole_D": 0.36, "spin_in_other_methods": {"LDA": 2, "ωB97M-V": 2}, "next_configuration_eV": 0.23, "starts_tried": 28}, {"distance_Å": 0.45, "screening": 0.0631, "electrons": "35 σ, 36 π, 12 δ, 1 φ", "spin": 2, "S²": 2.0, "highest_filled_level_eV": -3.14, "dipole_D": 0.27, "spin_in_other_methods": {"Hartree–Fock": 4, "MP2": 0, "CCSD(T)": 0}, "next_configuration_eV": 0.42, "starts_tried": 22}, {"distance_Å": 0.5, "screening": 0.0505, "electrons": "35 σ, 37 π, 12 δ", "spin": 2, "S²": 2.02, "highest_filled_level_eV": -3.09, "dipole_D": -0.87, "spin_in_other_methods": {"LDA": 0, "PBE0": 0, "ωB97M-V": 0, "MP2": 0, "CCSD(T)": 0}, "next_configuration_eV": 0.11, "starts_tried": 23}, {"distance_Å": 0.6, "screening": 0.034, "electrons": "35 σ, 37 π, 12 δ", "spin": 2, "S²": 2.01, "highest_filled_level_eV": -2.83, "dipole_D": -1.91, "spin_in_other_methods": {"ωB97M-V": 0, "Hartree–Fock": 0, "MP2": 0, "CCSD(T)": 0}, "next_configuration_eV": 0.25, "starts_tried": 20}, {"distance_Å": 0.7, "screening": 0.0237, "electrons": "35 σ, 37 π, 12 δ", "spin": 2, "S²": 2.01, "highest_filled_level_eV": -2.69, "dipole_D": -2.04, "spin_in_other_methods": {"LDA": 0, "PBE0": 0, "ωB97M-V": 0, "Hartree–Fock": 0, "MP2": 0, "CCSD(T)": 0}, "next_configuration_eV": 0.03, "starts_tried": 17}, {"distance_Å": 0.8, "screening": 0.0162, "electrons": "36 σ, 36 π, 12 δ", "spin": 0, "S²": 0.4, "highest_filled_level_eV": -3.26, "dipole_D": -0.55, "next_configuration_eV": 0.44, "starts_tried": 8}, {"distance_Å": 0.9, "screening": 0.0107, "electrons": "36 σ, 36 π, 12 δ", "spin": 0, "S²": 0.0, "highest_filled_level_eV": -3.52, "dipole_D": -1.1, "next_configuration_eV": 0.87, "starts_tried": 8}, {"distance_Å": 1.0, "screening": 0.00695, "electrons": "36 σ, 36 π, 12 δ", "spin": 0, "S²": 0.0, "highest_filled_level_eV": -3.56, "dipole_D": -1.25, "next_configuration_eV": 0.85, "starts_tried": 8}, {"distance_Å": 1.1, "screening": 0.00445, "electrons": "36 σ, 36 π, 12 δ", "spin": 0, "S²": 0.21, "highest_filled_level_eV": -3.55, "dipole_D": -1.04, "next_configuration_eV": 0.72, "starts_tried": 8}, {"distance_Å": 1.2, "screening": 0.00278, "electrons": "36 σ, 36 π, 12 δ", "spin": 0, "S²": 0.33, "highest_filled_level_eV": -3.58, "dipole_D": -0.81, "next_configuration_eV": 0.62, "starts_tried": 20}, {"distance_Å": 1.3, "screening": 0.00164, "electrons": "36 σ, 36 π, 12 δ", "spin": 0, "S²": 0.4, "highest_filled_level_eV": -3.64, "dipole_D": -0.66, "next_configuration_eV": 0.57, "starts_tried": 20}, {"distance_Å": 1.4, "screening": 0.000866, "electrons": "36 σ, 36 π, 12 δ", "spin": 0, "S²": 0.4, "highest_filled_level_eV": -3.75, "dipole_D": -0.61, "next_configuration_eV": 0.59, "starts_tried": 20}, {"distance_Å": 1.5, "screening": 0.00035, "electrons": "36 σ, 36 π, 12 δ", "spin": 0, "S²": 0.34, "highest_filled_level_eV": -3.89, "dipole_D": -0.62, "next_configuration_eV": 0.66, "starts_tried": 20}, {"distance_Å": 1.6, "screening": 1.88e-05, "electrons": "36 σ, 36 π, 12 δ", "spin": 0, "S²": 0.24, "highest_filled_level_eV": -4.03, "dipole_D": -0.62, "next_configuration_eV": 0.79, "starts_tried": 22}, {"distance_Å": 1.8, "screening": -0.000293, "electrons": "36 σ, 36 π, 12 δ", "spin": 0, "S²": 0.2, "highest_filled_level_eV": -4.32, "dipole_D": -0.67, "starts_tried": 25}, {"distance_Å": 2.0, "screening": -0.000369, "electrons": "36 σ, 36 π, 12 δ", "spin": 0, "S²": 1.49, "highest_filled_level_eV": -4.35, "dipole_D": -1.1, "starts_tried": 30}]}, "convergence_with_the_basis": [{"distance_Å": 0.5, "r²SCAN_eV": {"double_zeta": 2573.3, "triple_zeta": 2561.5, "quadruple_zeta": 2556.8}, "triple_over_quadruple_in_%": 0.2}, {"distance_Å": 0.9, "r²SCAN_eV": {"double_zeta": 302.4, "triple_zeta": 301.6, "quadruple_zeta": 299.9}, "triple_over_quadruple_in_%": 0.5}, {"distance_Å": 1.3, "r²SCAN_eV": {"double_zeta": 32.48, "triple_zeta": 32.02, "quadruple_zeta": 31.65}, "triple_over_quadruple_in_%": 1.2}, {"distance_Å": 1.5, "r²SCAN_eV": {"double_zeta": 6.204, "triple_zeta": 5.927, "quadruple_zeta": 5.805}, "triple_over_quadruple_in_%": 2.1}], "against_VASP": {"about": "How close VASP's PAW files can come. These are other runs than those above: r²SCAN without spin and with Fermi smearing of 0.3 eV, for the pair and its atoms, so that both codes treat spin and occupations alike. The values are free energies. VASP had its PBE-made files, a cubic box of 11 Å and the stated cutoff. Its error is against PySCF with all electrons, and includes those of its frozen cores, its overlapping spheres, its cutoff and its box, and that of PySCF's basis. The box's reached 3.5% in tests with Cs, at 3 eV. VASP's error is given as a percentage only where the all-electron repulsion is over 3 eV. A null is a run that didn't converge or finish, as VASP's may not where its spheres overlap far.", "values": [{"distance_Å": 1.0, "all_electrons_eV": 171.7, "VASP_eV": {"Nb_pv and Tc at 400 eV": 70.84, "Nb_sv and Tc_pv at 400 eV": 156.5, "Nb_sv_GW and Tc_sv_GW at 900 eV": 181.0}, "error_in_%": {"Nb_pv and Tc at 400 eV": -58.7, "Nb_sv and Tc_pv at 400 eV": -8.8, "Nb_sv_GW and Tc_sv_GW at 900 eV": 5.4}}, {"distance_Å": 1.1, "all_electrons_eV": 98.16, "VASP_eV": {"Nb_pv and Tc at 400 eV": 40.36, "Nb_sv and Tc_pv at 400 eV": 92.17, "Nb_sv_GW and Tc_sv_GW at 900 eV": 103.5}, "error_in_%": {"Nb_pv and Tc at 400 eV": -58.9, "Nb_sv and Tc_pv at 400 eV": -6.1, "Nb_sv_GW and Tc_sv_GW at 900 eV": 5.5}}, {"distance_Å": 1.2, "all_electrons_eV": 54.16, "VASP_eV": {"Nb_pv and Tc at 400 eV": 20.82, "Nb_sv and Tc_pv at 400 eV": 51.42, "Nb_sv_GW and Tc_sv_GW at 900 eV": 56.73}, "error_in_%": {"Nb_pv and Tc at 400 eV": -61.6, "Nb_sv and Tc_pv at 400 eV": -5.1, "Nb_sv_GW and Tc_sv_GW at 900 eV": 4.8}}, {"distance_Å": 1.3, "all_electrons_eV": 27.4, "VASP_eV": {"Nb_pv and Tc at 400 eV": 8.417, "Nb_sv and Tc_pv at 400 eV": 25.81, "Nb_sv_GW and Tc_sv_GW at 900 eV": 28.54}, "error_in_%": {"Nb_pv and Tc at 400 eV": -69.3, "Nb_sv and Tc_pv at 400 eV": -5.8, "Nb_sv_GW and Tc_sv_GW at 900 eV": 4.2}}, {"distance_Å": 1.4, "all_electrons_eV": 11.09, "VASP_eV": {"Nb_pv and Tc at 400 eV": 0.801, "Nb_sv and Tc_pv at 400 eV": 9.992, "Nb_sv_GW and Tc_sv_GW at 900 eV": 11.52}, "error_in_%": {"Nb_pv and Tc at 400 eV": -92.8, "Nb_sv and Tc_pv at 400 eV": -9.9, "Nb_sv_GW and Tc_sv_GW at 900 eV": 3.8}}, {"distance_Å": 1.5, "all_electrons_eV": 1.326, "VASP_eV": {"Nb_pv and Tc at 400 eV": -3.811, "Nb_sv and Tc_pv at 400 eV": 0.547, "Nb_sv_GW and Tc_sv_GW at 900 eV": 1.424}}, {"distance_Å": 1.6, "all_electrons_eV": -4.304, "VASP_eV": {"Nb_pv and Tc at 400 eV": -6.561, "Nb_sv and Tc_pv at 400 eV": -4.764, "Nb_sv_GW and Tc_sv_GW at 900 eV": -4.312}}, {"distance_Å": 1.8, "all_electrons_eV": -8.728, "VASP_eV": {"Nb_pv and Tc at 400 eV": -8.904, "Nb_sv and Tc_pv at 400 eV": -8.767, "Nb_sv_GW and Tc_sv_GW at 900 eV": -8.744}}, {"distance_Å": 2.0, "all_electrons_eV": -9.006, "VASP_eV": {"Nb_pv and Tc at 400 eV": -8.921, "Nb_sv and Tc_pv at 400 eV": -8.992, "Nb_sv_GW and Tc_sv_GW at 900 eV": -9.007}}, {"distance_Å": 2.2, "all_electrons_eV": -7.912, "VASP_eV": {"Nb_pv and Tc at 400 eV": -7.856, "Nb_sv and Tc_pv at 400 eV": -7.92, "Nb_sv_GW and Tc_sv_GW at 900 eV": -7.907}}]}, "notes_on_the_results": {"doubts": ["r²SCAN's lowest free Tc atom has a hybrid of s and dz², where Hartree–Fock's and CCSD(T)'s is d⁵s². So their curves end in unlike atoms, and r²SCAN's last few eV are less sure, as are the formulas' errors against them.", "At 1.1, 1.2, 1.3, 1.4, 1.5, 1.6, 1.8, 2 Å a coupled-cluster amplitude is over 0.25, so one determinant describes the pair poorly, and MP2 and CCSD(T) are less sure there.", "At 1.4, 1.5, 1.6, 1.8 Å MP2 is over 1.5 eV and over 10% from CCSD(T), so its second order isn't enough there."]}, "run_times": ["a free atom's levels in PySCF, in r²SCAN and then Hartree–Fock, to choose its frozen core, 2 runs (1 atoms): 6 to 13 s each on 16 vCPUs (AMD EPYC).", "all-electron runs of a free atom in PySCF: a search of its configurations in r²SCAN, and then LDA, PBE0, ωB97M-V, Hartree–Fock, MP2 and CCSD(T), 2 runs (1 atoms): 128 to 170 s each on 16 vCPUs (AMD EPYC).", "all-electron runs of the pair at each distance in PySCF: a search of its configurations in r²SCAN, and then LDA, PBE0, ωB97M-V, Hartree–Fock, MP2 and CCSD(T) (2 atoms): 7,514 s on 32 vCPUs (AMD EPYC).", "a search of the pair's configurations, in all-electron Hartree–Fock in PySCF (2 atoms): 2,887 s on 16 vCPUs (AMD EPYC).", "all-electron runs of a free atom in PySCF, from each high-spin filling of its s and d orbitals: r²SCAN, LDA, PBE0, ωB97M-V, Hartree–Fock, MP2 and CCSD(T), 2 runs (1 atoms): 182 to 650 s each on 16 vCPUs (AMD EPYC, Intel Xeon).", "all-electron runs of the pair in PySCF, in each method, from its free atoms' Hartree–Fock orbitals (2 atoms): 1,587 s on 16 vCPUs (AMD EPYC).", "all-electron r²SCAN single points without spin in PySCF, of the pair and its atoms (2 atoms): 221 s on 16 vCPUs (AMD EPYC)."]}